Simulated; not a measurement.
{"formula": "Ba2RuO2Se2", "space_group": "C2/m", "property": "dielectric response", "method": {"name": "r²SCAN finite displacements for the vibrations and the Born charges, by forces and Berry phases, and HSE06 perturbation theory for the electronic permittivity, at 0 K, in its magnetic order and averaged over that order's domains", "program": "dft", "known_error": "In our tests of this method on magnetic insulators in which HSE06 gave a value, most of them with a U, the electronic permittivity was typically 5% from the measured one (12 crystals, whose mean errors reached 10%), and the static one typically 7% (15, many measured at room temperature, whose mean errors reached 21%), but no tested crystal had a moment on a 4d or 5d metal."}, "notes": ["Perturbation theory here doesn't take r²SCAN with spin, so the electronic permittivity is HSE06's, on the same structure.", "The indices and the reflectance, at normal incidence, hold well below the gap and above the vibrations, and the polarisability is by Clausius and Mossotti's relation. A single permittivity is a mean over directions, and the single index and the reflectance follow from the mean electronic permittivity. The principal indices are listed lowest first, and the birefringence is their spread.", "Tensors have x along a and y in the plane of a and b, and a Born tensor is that of the atom at its site's listed position, with a row for each direction of the field.", "The listed frequencies are harmonic, at Γ and transverse, with each degenerate set given once. Stability away from Γ wasn't calculated.", "The remaining notes are on the crystal's structure and ground state.", "r²SCAN can choose the wrong magnetic order, or give one to a crystal that really has none."], "caution": "Some of these results are doubtful; see the notes after them.", "values": {"static_permittivity": 16.6, "electronic_permittivity": 6.97, "ionic_permittivity": 9.66, "refractive_index": 2.64, "principal_refractive_indices": [2.336, 2.482, 3.049], "birefringence": 0.713, "reflectance_below_the_gap": 0.203, "electronic_polarisability_Å3_per_formula_unit": 24.7, "static_permittivity_tensor": [[15.4, 0, -0.1], [0, 21.7, 0], [-0.1, 0, 12.8]], "electronic_permittivity_tensor": [[5.61, 0, -0.29], [0, 9.3, 0], [-0.29, 0, 6.01]], "born_charges_e": [{"site": "Ba", "mean": 3.01, "tensor": [[3.3, 0, 0.05], [0, 2.9, 0], [0.09, 0, 2.81]]}, {"site": "Ru", "mean": 3.89, "tensor": [[4.39, 0, 0.67], [0, 5.2, 0], [0.7, 0, 2.07]]}, {"site": "O", "mean": -2.73, "tensor": [[-4.19, 0, -0.67], [0, -2.21, 0], [-0.74, 0, -1.79]]}, {"site": "Se", "mean": -2.22, "tensor": [[-1.31, 0, 0.28], [0, -3.3, 0], [0.3, 0, -2.06]]}], "infrared_active_frequencies_cm-1": [95, 96, 130, 152, 168, 191, 322, 326, 503], "permittivity_that_each_adds": [1.22, 1.69, 1.97, 2.24, 0.21, 0.25, 0.43, 0.68, 0.98], "other_optical_frequencies_cm-1": [82, 84, 121, 129, 141, 166, 279, 318, 621], "highest_polar_longitudinal_frequency_cm-1": 632}, "structure": {"cell": {"a": 12.358, "b": 4.033, "c": 7.229, "beta": 120.27}, "sites": [["Ba", "4i", 0.19, 0, 0.727], ["Ru", "2a", 0, 0, 0], ["O", "4i", 0.1737, 0, 0.0769], ["Se", "4i", 0.46, 0, 0.7372]], "relaxed_in": "r²SCAN", "starting_structure": "a calculated one from the Alexandria database"}, "ground_state": {"method": "r²SCAN", "program": "dft", "energy_above_hull_meV_per_atom": 57, "magnetic_order": "antiferromagnetic"}, "notes_on_the_results": {"notes": ["Of the 9.66 that the ions add to the mean permittivity, 2.24 comes from the vibration at 152 cm⁻¹ (kinetic energy 62% Ru and 38% Se), 1.97 from that at 130 cm⁻¹ (48% Ba and 44% Se) and 1.69 from that at 96 cm⁻¹ (48% Ba, 41% Se and 11% Ru). The lowest vibration that adds 0.1 or more is at 95 cm⁻¹ (49% Ba, 32% Se and 19% Ru), and adds 1.22. The polar vibrations' mean frequency, weighted by what each adds and taken over inverse squares, is 131 cm⁻¹.", "The lowest optical vibration's kinetic energy is 98% Ba, and the highest one's 100% O.", "Where the gap without exact exchange is narrow or closed, as it is here, HSE06's electronic permittivity can be far off.", "The structure's symmetry forbids piezoelectricity.", "For comparison, the crystal was relaxed again and calculated wholly in PBEsol, with a U of 3.5 eV on Ru. Its volume there is 3.6% smaller. Its gap on the k-mesh is then 0.99 eV. That gives a mean electronic permittivity of 8.55 and a static one of 17.6, with the lowest vibration at 82 cm⁻¹. That relaxation, and any run in PBEsol with phonons or Berry phases, count in this record's times, but not in its values.", "The remaining notes are on the crystal's structure and ground state.", "Without a U, the gap in r²SCAN of a compound with moments on an open d shell can be several times too narrow.", "The ground state leaves out spin–orbit coupling, which is strong on Ru, and can change or remove the moments, and with them the order and any gap."]}, "run_times": {"this_property": ["r²SCAN finite-difference Γ-point phonons with their ground state (14 atoms, 80 k-points, spin-polarised): 9.0 min on 16 vCPUs (Intel Xeon).", "r²SCAN single point with Berry-phase polarisation, 22 runs (14 atoms, 180 k-points, spin-polarised): 33 to 89 s each on 16 vCPUs (Intel Xeon), summing to 26 min.", "HSE06 single point (14 atoms, 36 k-points, spin-polarised): 43 s on 16 vCPUs (Intel Xeon).", "HSE06 DFPT permittivity and Born charges with their ground state (14 atoms, 36 k-points, further k-points of its own for the field's response, spin-polarised): 45 min on 32 vCPUs (Intel Xeon).", "PBEsol+U single point, 4 runs (14 atoms, spin-polarised): from 10 s (3×3×3 k-mesh, light settings) to 19 s (36 k-points) on 4 vCPUs (Intel Xeon), summing to 58 s.", "PBEsol+U single point (14 atoms, 150 k-points, spin-polarised): 16 s on 16 vCPUs (Intel Xeon).", "PBEsol+U search for the lowest filling of the orbitals, 2 runs (14 atoms, 12 k-points, spin-polarised, light settings): 9 to 17 s each on 4 vCPUs (Intel Xeon).", "PBEsol+U relaxation (14 atoms, 36 k-points, spin-polarised, 6 steps): 26 s on 16 vCPUs (Intel Xeon).", "PBEsol+U single point with band energies, 3 runs (14 atoms, 150 k-points, spin-polarised): from 14 s (bands at 59 k-points) to 21 s (bands at 249 k-points) on 16 vCPUs, summing to 53 s.", "PBEsol+U DFPT Γ-point phonons, permittivity and Born charges with their ground state (14 atoms, 80 k-points, further k-points of its own for the field's response, spin-polarised): 6.2 min on 16 vCPUs (Intel Xeon).", "Together these used 36 vCPU-hours."]}}